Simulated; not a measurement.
{"property": "adsorption energy", "adsorbate": "CO", "adsorbate_name": "carbon monoxide", "adsorbate_formula": "CO", "surface": "a free monolayer of WS₂", "series": ["Adsorption of light diatomic gases on a free monolayer of WS₂, changing the molecule", "Adsorption of CO on layered materials, changing the material"], "definition": "The energy of the slab with one adsorbate, less those of the relaxed clean slab and the free adsorbate, so that a negative one means binding. It has no zero-point, thermal or spin–orbit term.", "method": "Plane-wave PAW DFT, with a dipole correction and Gaussian smearing of 0.01 eV, extrapolated to none. r²SCAN+rVV10 relaxed the slabs at a cutoff of 570 eV with a shifted 2×2 mesh. rev-vdW-DF2, RPBE-D3, HSE06-D3 and ωB97M-V are self-consistent single points on those structures, at 510 eV (570 for ωB97M-V). D3 is the dftd3 library's, with zero damping for RPBE and Becke–Johnson damping for HSE06. The free adsorbate is in a box, at Γ. The DFT code's cutoffs are the middle of a smooth edge, and its single points have its search for lower electronic states. The slab's runs have no spin, and that with the adsorbate was tested for a magnetic state.", "slab": "The sheet has the bulk crystal's lattice, and one atom is held so that it can't drift. Its cell has 32 S and 16 W, and one adsorbate on one side, which is 0.72 per nm².", "search": "The learned potential PET-MAD with D3 proposed poses from 80 starts and 24 further moves. DFT took a few steps in 10 trials, and went on to relax 4. The search was for the whole molecule, and didn't look for its reactions, whose products may lie much lower. Starts were put in contact, so a barrier may lie between the gas and a structure here.", "known_errors": "Against 9 measured energies of hydrocarbons, N₂ and CO on graphite or graphene, r²SCAN+rVV10 passed our check. It missed them by 0.01 eV on average (3% of their mean), and changes between like cases by 0.02 eV (7%). The other methods' errors in the energies were 6% in rev-vdW-DF2 and 6% in RPBE-D3. No other layered crystal was checked, so this case counts as unchecked. In 76 adsorptions of molecules on silicon and, less often, its oxide and nitride, mostly weak ones, the mean differences from our values corrected to CCSD(T) were 8% (0.05 eV) for r²SCAN+rVV10, 10% for rev-vdW-DF2, 12% for ωB97M-V, 15% for RPBE-D3 and 17% for HSE06-D3. In 70 random cases, two searches that were at least as thorough as this one differed by over 0.05 eV in five (by up to 1.2 eV, or about 50%), and in a sixth only one of them found a minimum with the molecule whole. So a lower structure is missed in a few per cent or more. In 25 cases, 1.3 to 2 times the area moved the energy by 0.02 eV on average (1%), and 0.19 at most. In 27 cases on nine crystalline faces, a slab half as thick again moved it by 0.01 eV on average (1%) and 0.08 at most, but on rutile TiO₂(110) the thickness moved it by up to 0.3 eV (12%).", "adsorption_energy_eV": {"r²SCAN+rVV10": -0.1, "rev-vdW-DF2": -0.1, "RPBE-D3": -0.14, "HSE06-D3": -0.17, "ωB97M-V": -0.12}, "agreement": "The 5 functionals agree on the sign. They span 0.07 eV, or 70% of r²SCAN+rVV10's value.", "in_r²SCAN+rVV10": {"geometry": {"about": "A bond here is a distance within 0.4 Å of the sum of two covalent radii, or 0.3 Å with H.", "binding": "No atom of it is within bonding distance of the surface, and it has no ordinary hydrogen bond.", "pair_that_comes_nearest_to_a_bond_ang": {"adsorbate C to surface S": 3.53}, "height_of_its_lowest_C_over_the_outermost_S_ang": 3.15, "its_most_changed_bonds_free_and_adsorbed_ang": {"C–O": [[1.126, 1.127]]}, "largest_move_in_the_slab_but_for_H_ang": {"S": 0.0}, "shortest_distance_to_its_periodic_images_ang": 11.72}, "parts_of_the_energy_eV": {"straining_the_slab": 0.0, "straining_the_adsorbate": 0.0, "joining_the_two_in_those_shapes": -0.1}, "rVV10's_term_within_the_whole_eV": -0.08, "bader_charges_e": {"net_on_the_adsorbate's_atoms": -0.01}, "dipole_of_the_free_adsorbate_debye": 0.18, "shift_of_the_vacuum_level_on_adsorption_eV": -0.01, "vibrations": {"about": "Harmonic and unscaled. The slab is fixed. Modes against the surface are rough, and those under 100 cm⁻¹ aren't listed.", "free_per_cm": [2196], "adsorbed_per_cm": [2186], "change_of_zero_point_energy_on_adsorption_eV": 0.01}, "structure": {"about": "In Å, from the slab's nearest atom, with z along the outward normal.", "cell_ang": [[12.682, 0.0, 0.0], [-6.341, 10.983, 0.0], [0.0, 0.0, 20.0]], "adsorbate": ["C -0.89 -1.32 3.15", "O 0.08 -1.87 3.28"], "nearest_atoms_of_the_slab": ["S 0.00 0.00 0.00", "S -1.59 -2.75 0.00", "S 1.58 -2.75 0.00", "S -3.17 0.00 0.00", "W 0.00 -1.83 -1.56", "S 3.17 0.00 0.00", "S 0.00 -5.49 0.00", "S -1.59 2.74 0.00", "S -4.76 -2.75 0.00", "W -1.59 0.91 -1.56"]}}, "orbital_levels_from_the_vacuum_eV": {"about": "A thin slab's edges differ from a thick crystal's, and may be those of either face. An empty level within 1.2 eV of the vacuum is left out.", "r²SCAN+rVV10": {"clean_slab_over_the_whole_zone": {"highest_filled": -5.95, "lowest_empty": -3.98}, "free_adsorbate": {"highest_filled": -9.43, "lowest_empty": -1.61}, "clean_slab_on_the_mesh": {"highest_filled": -6.01, "lowest_empty": -3.9}, "with_the_adsorbate_on_the_mesh": {"highest_filled": -6.0, "lowest_empty": -3.89, "shares_of_those_on_the_adsorbate": [0.0, 0.0]}}, "HSE06": {"clean_slab_over_the_whole_zone": {"highest_filled": -6.12, "lowest_empty": -3.79}, "free_adsorbate": {"highest_filled": -10.32}, "clean_slab_on_the_mesh": {"highest_filled": -6.19, "lowest_empty": -3.69}, "with_the_adsorbate_on_the_mesh": {"highest_filled": -6.18, "lowest_empty": -3.69, "shares_of_those_on_the_adsorbate": [0.0, 0.0]}}}, "runs_below": "They are those on the slab with its adsorbate, and any that ran out of memory. The references' had like inputs, and are left out with their warnings. The first steps were stopped after six on purpose, which the DFT code can call a failure.", "run_times": ["search for poses with the learned potential PET-MAD-S 1.6.0 and D3 (50 atoms): 258 s on 16 vCPUs (Intel Xeon).", "r²SCAN+rVV10 first steps from several poses in the DFT code, 3 runs (50 atoms): 153 to 363 s each on 8 vCPUs (AMD EPYC).", "r²SCAN+rVV10 relaxation, 3 runs (50 atoms): 33 to 95 s each on 8 vCPUs (AMD EPYC).", "r²SCAN+rVV10 forces at displaced structures, for vibrations, in the DFT code (50 atoms): 381 s on 8 vCPUs (AMD EPYC).", "r²SCAN+rVV10 single point, 2 runs (50 atoms): 210 to 211 s each on 8 vCPUs (AMD EPYC).", "rev-vdW-DF2 and RPBE single points (50 atoms): 34 s on 8 vCPUs (AMD EPYC).", "HSE06 single point (50 atoms): 15 s on one H200.", "ωB97M-V single point (50 atoms): 28 s on one H200."]}